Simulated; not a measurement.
{"formula": "NaAgCaBr4", "space_group": "Imma", "property": "spin–orbit splittings at the band edges", "method": {"name": "r²SCAN with spin–orbit coupling", "program": "dft", "known_error": "In our tests on 11 semiconductors with no atom heavier than tellurium, r²SCAN's split-off energies were typically 5% under the measured ones (in Carrier and Wei, arXiv:cond-mat/0403409), while its gaps are usually too narrow, and its spin splittings have had only one test against measurement (Sakano et al., arXiv:1205.3005)."}, "notes": ["The bands, and so the gap, were made self-consistent with spin–orbit coupling, with no atom moved.", "The crystal has an inversion, which with time reversal keeps every level twofold, so no band's spins are split.", "The remaining notes are on the crystal's structure and ground state.", "r²SCAN+rVV10 puts Cu's and Ag's filled d levels too high, so such a compound's gap is typically 1 to 2 eV too narrow, and can close."], "caution": "Some of these results are doubtful; see the notes after them.", "structure": {"cell": {"a": 8.24, "b": 8.597, "c": 11.802}, "sites": [["Na", "4c", 0.25, 0.25, 0.25], ["Ag", "4e", 0, 0.25, 0.6448], ["Ca", "4a", 0, 0, 0], ["Br", "8h", 0, 0.0156, 0.2418], ["Br", "8i", 0.2385, 0.25, 0]], "relaxed_in": "r²SCAN+rVV10", "starting_structure": "a calculated one from the Alexandria database"}, "values": {"r²SCAN_gap_without_the_coupling_eV": 3.53, "r²SCAN_gap_with_the_coupling_eV": 3.46, "valence_top_at": "Γ", "conduction_bottom_at": "Γ", "valence_spin_splitting_meV": 0, "valence_spin_splitting_coefficient_α_eV_Å": 0, "conduction_spin_splitting_meV": 0, "conduction_spin_splitting_coefficient_α_eV_Å": 0}, "ground_state": {"method": "r²SCAN+rVV10", "program": "dft", "energy_above_hull_meV_per_atom": 26, "magnetic_order": "none"}, "notes_on_the_results": {"notes": ["Without the coupling, the valence edge at Γ has three levels within 60 meV. With it, the second pair of levels there lies 33 meV lower than the first, and the third 179 meV lower. The closest fit to one threefold level has a split-off energy of 157 meV. That doesn't count as a value, since without the coupling another level lies only 130 meV beyond them, and may be among those pairs.", "Without the coupling, the conduction edge isn't a threefold level that lies clear of the other bands, so it gets no split-off energy."]}, "run_times": {"this_property": ["r²SCAN single point, 2 runs (14 atoms): 10 s (3×3×3 k-mesh) and 25 s (5×5×5 k-mesh) on 4 vCPUs (Intel Xeon).", "r²SCAN single point with band energies (14 atoms, 3×3×3 k-mesh, bands at 55 k-points): 5 s on 16 vCPUs (AMD EPYC).", "r²SCAN single point with band energies (14 atoms, 3×3×3 k-mesh, bands at 4 k-points): 14 s on 4 vCPUs (Intel Xeon).", "r²SCAN+SOC single point with band energies (14 atoms, 3×3×3 k-mesh, with a search for the band edges over many further k-points): 14 s on 16 vCPUs (Intel Xeon).", "Together these used 8.3 vCPU-minutes."]}}